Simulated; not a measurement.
{"formula": "YAlIrO6", "space_group": "P-31c", "property": "lattice thermal conductivity", "of": {"temperature_K": 300}, "method": {"name": "the phonons' Boltzmann equation with three-phonon, four-phonon and isotope scattering but none by spins, and wave-like tunnelling between branches, on forces from r²SCAN", "program": "The DFT code, phono3py 4.13 and FourPhonon 1.3, with our own scripts for the force constants", "known_error": "In our test of r²SCAN near 300 K on 44 crystals that are bonded in three dimensions, it lay typically 13% above single crystals' measured values and 50% above polycrystals', and one in ten was off by a factor of 2. None of those was a metal or a magnet, or held hydrogen."}, "notes": ["The crystal is taken as perfectly ordered, and any mixing of its elements on one kind of site, as in a solid solution, would usually lower the conductivity, and greatly if their masses differ widely.", "The conductivity is a mean over directions, for the perfect lattice as it is at 0 K, whether or not that survives to this temperature.", "The force constants were fitted to the forces in 40 randomly displaced supercells, with Born charges found by perturbation theory with PBEsol+U, on the crystal as relaxed in that, with a U of 2.5 eV on Ir.", "The strongest bonds set the cubic forces' share, which says little of a loosely held atom.", "The carriers' medians are weighted by the heat that each mode carries, and that of the free path needn't be the product of the other two. These medians follow whichever modes still carry the heat, so more scattering can raise them.", "Branches are counted from the lowest at each wavevector.", "The phonons' mesh has 405 wavevectors, and a listed mode's share of the heat is that of all its equivalent wavevectors together. The modes nearest Γ also stand for the longer waves that the mesh misses, so their shares, and those of the lowest frequencies, depend on the mesh.", "Tunnelling between branches is in the conductivity, and is left out of the shares of the heat and of the medians.", "The heat capacity and the diffusivity too are the vibrations' alone.", "Wavevectors q are in the reciprocal axes of the conventional cell.", "The values leave out spin–orbit coupling.", "The remaining notes are on the crystal's structure and ground state.", "The magnetic orders were compared without spin–orbit coupling, which is strong on Ir, and can change which is lowest.", "r²SCAN can choose the wrong magnetic order, or give one to a crystal that really has none."], "caution": "The crystal's structure or ground state is in some doubt; see the notes after the results.", "structure": {"cell": {"a": 5.009, "c": 9.732}, "sites": [["Y", "2b", 0, 0, 0], ["Al", "2c", "1/3", "2/3", 0.25], ["Ir", "2d", "2/3", "1/3", 0.25], ["O", "12i", 0.0043, 0.3643, 0.143]], "relaxed_in": "r²SCAN", "starting_structure": "a calculated one from the Alexandria database"}, "values": {"conductivity_W_per_m_K": 8.8, "conductivity_by_axis_W_per_m_K": {"a": 9.5, "b": 9.5, "c": 7.3}, "isotopically_pure_conductivity_W_per_m_K": 8.8, "conductivity_in_100_nm_grains_W_per_m_K": 5.6, "conductivity_by_axis_within_one_100_nm_grain_W_per_m_K": {"a": 6.1, "b": 6.1, "c": 4.5}, "frequency_below_which_heat_is_carried_in_100_nm_grains_cm-1": {"50%": 90, "90%": 203}, "percent_of_heat_by_the_lowest_three_branches_in_100_nm_grains": 53, "lattice_thermal_diffusivity_mm2_per_s": 3.4, "isochoric_heat_capacity_MJ_per_m3_K": 2.56, "heat_carriers": {"median_free_path_nm": 39, "median_speed_km_per_s": 3.1, "median_lifetime_ps": 12, "percent_of_heat_capacity_that_carries_half_the_heat": 1.1}, "frequency_below_which_heat_is_carried_cm-1": {"50%": 71, "90%": 150}, "percent_of_heat_by_frequency_cm-1": {"0 to 50": 25, "50 to 75": 27, "75 to 100": 20, "100 to 125": 14, "125 to 150": 4, "150 to 175": 2, "175 to 200": 1, "200 to 225": 1, "225 to 250": 1, "over 250": 4}, "percent_of_heat_by_branch": {"1": 19, "2": 20, "3": 25, "4": 10, "5": 10, "6": 4, "7 to 54": 12}, "modes_that_carry_the_most_heat": [{"branch": 3, "at": "q = (1/9, 0, 0)", "equivalent_wavevectors": 6, "frequency_cm-1": 58, "speed_km_per_s": 6.6, "lifetime_ps": 29, "percent_of_heat": 8.1}, {"branch": 1, "at": "q = (1/9, 0, 1/5)", "equivalent_wavevectors": 12, "frequency_cm-1": 34, "speed_km_per_s": 3.1, "lifetime_ps": 60, "percent_of_heat": 6.1}, {"branch": 3, "at": "q = (0, 0, 1/5)", "equivalent_wavevectors": 2, "frequency_cm-1": 38, "speed_km_per_s": 5.3, "lifetime_ps": 93, "percent_of_heat": 4.8}, {"branch": 3, "at": "q = (1/9, 0, 1/5)", "equivalent_wavevectors": 12, "frequency_cm-1": 70, "speed_km_per_s": 6.0, "lifetime_ps": 12, "percent_of_heat": 4.6}, {"branch": 2, "at": "q = (1/9, 0, 1/5)", "equivalent_wavevectors": 12, "frequency_cm-1": 38, "speed_km_per_s": 3.8, "lifetime_ps": 30, "percent_of_heat": 4.5}, {"branch": 2, "at": "q = (1/9, 0, 0)", "equivalent_wavevectors": 6, "frequency_cm-1": 35, "speed_km_per_s": 4.0, "lifetime_ps": 25, "percent_of_heat": 2.6}, {"branch": 1, "at": "q = (1/9, 0, 0)", "equivalent_wavevectors": 6, "frequency_cm-1": 25, "speed_km_per_s": 2.8, "lifetime_ps": 51, "percent_of_heat": 2.6}, {"branch": 5, "at": "q = (1/9, 0, 2/5)", "equivalent_wavevectors": 12, "frequency_cm-1": 90, "speed_km_per_s": 4.7, "lifetime_ps": 11, "percent_of_heat": 2.0}], "heat_capacity_weighted_anharmonic_linewidth_percent_of_frequency": 1.2, "cubic_forces_at_classical_thermal_displacements_percent_of_harmonic": 13, "four_phonon_percent_of_heat_carrying_phonons_scattering": 3, "tunnelling_percent_of_conductivity": 3}, "ground_state": {"method": "r²SCAN", "program": "dft", "energy_above_hull_meV_per_atom": 18, "magnetic_order": "antiferromagnetic", "kind_of_order_is_decided_in_this_method": false}, "notes_on_the_results": {"notes": ["The forces are those of the antiferromagnetic state that was calculated, at 0 K. Its spins then have less symmetry than the crystal, so the fit averages the force constants over their domains, and misses the harmonic forces by 1.3%. Heat that the spins carry is left out, and so is their scattering of phonons. That scattering would lower the lattice's part, above all where the spins are disordered. In our test at 300 K, MnF₂, MnO and MnTe, and NiO and Fe₂O₃ with a U, came out at 0.7 to 1.4 times their measured conductivities, but Cr₂O₃ at 3.4 times.", "The conductivity would be 3% higher without four-phonon scattering, and 1% higher in the relaxation-time approximation.", "Our own correction for the longest sound waves, which phono3py's mesh samples poorly, gives 14% of the conductivity.", "The grains' walls are taken to scatter every phonon. The conductivity in grains includes 0.23 W/(m K) of tunnelling, which was calculated again with the walls' scattering added to the modes' widths. The values by axis within one grain include tunnelling.", "By the fitted force constants, the lowest optical mode at Γ is 94 cm⁻¹, moving the atoms mostly perpendicular to c, with 65% of its kinetic energy on Ir and 28% on O; and the lowest mode of the waves that double the cell, at M, is 59 cm⁻¹, with 47% of its kinetic energy on Y, 38% on Ir and 12% on O. A mode can be low because its atoms are heavy, so these shares needn't show which atom is held most loosely.", "A separate calculation of its harmonic spectrum, by frozen waves, found no imaginary mode at its own wavevectors.", "The remaining notes are on the crystal's structure and ground state.", "The magnetic order is undecided, since the states that were compared may fill their orbitals differently.", "Without a U, the gap in r²SCAN of a compound with moments on an open d shell can be several times too narrow."]}, "run_times": {"this_property": ["Drawing of randomly displaced supercells: 3 s on 4 vCPUs (Intel Xeon).", "r²SCAN single point, 44 runs (spin-polarised): from 38 s (108 atoms, 2×2×2 k-mesh) to 2.5 min (180 atoms, 2×2×2 k-mesh) on 16 vCPUs (AMD EPYC), summing to 47 min.", "PBEsol+U single point, 6 runs (36 atoms, 24 k-points, spin-polarised): 26 to 49 s each on 4 vCPUs (AMD EPYC), summing to 4.1 min.", "PBEsol+U single point, 2 runs (36 atoms, spin-polarised): 14 s (90 k-points) and 41 s (128 k-points) on 16 vCPUs (AMD EPYC).", "PBEsol+U search for the lowest filling of the orbitals (36 atoms, 12 k-points, spin-polarised, light settings): 13 s on 4 vCPUs (AMD EPYC).", "PBEsol+U relaxation (36 atoms, 54 k-points, spin-polarised, 5 steps): 36 s on 16 vCPUs (AMD EPYC).", "PBEsol+U single point with band energies, 3 runs (36 atoms, 90 k-points, spin-polarised): from 17 s (bands at 10 k-points) to 60 s (bands at 121 k-points) on 16 vCPUs (AMD EPYC), summing to 1.9 min.", "PBEsol+U DFPT permittivity and Born charges with their ground state (36 atoms, 90 k-points, further k-points of its own for the field's response, spin-polarised): 5.3 min on 16 vCPUs (AMD EPYC).", "phono3py and FourPhonon, phonon Boltzmann transport with three-phonon scattering and randomly sampled four-phonon processes, after a fit of force constants to given forces (18 atoms, 405 three-phonon q-points): 4.2 min on 16 vCPUs (AMD EPYC).", "Together these used 16 vCPU-hours."]}}